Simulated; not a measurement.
{"formula": "In2O3", "space_group": "Ia-3", "property": "relaxed structure and ground state", "method": {"name": "r²SCAN", "program": "ABINIT 10.8.3", "in_general": "The crystal is relaxed with density functional theory in ABINIT, a plane-wave PAW code, using r²SCAN, a meta-GGA functional, with spin. DFT starts from a learned potential's guess (PET-MAD or PET-OMat) where that lies near the starting structure, and from the starting structure too where the guess goes far. A few collinear magnetic orders are tried wherever a moment survives, and the relaxation keeps the starting symmetry unless such an order lowers it. All this is at 0 K, for perfectly ordered crystals, without zero-point energy, spin–orbit coupling, a Hubbard U or long-range dispersion forces. ABINIT's PAW files are the JTH set, which was made with PBE.", "caveats": ["With this program's PAW files, the formation energies of some oxides, nitrides and fluorides lay 0.04 to 0.07 eV per atom from another program's in tests."]}, "structure": {"cell": {"a": 10.155}, "sites": [["In", "8a", 0, 0, 0], ["In", "24d", 0.2837, 0, 0.25], ["O", "48e", 0.0955, 0.1401, 0.6321]], "relaxed_in": "r²SCAN", "starting_structure": "a measured one from the Crystallography Open Database", "before_relaxation": {"space_group": "Ia-3", "cell": {"a": 10.117}, "sites": [["In", "8a", 0, 0, 0], ["In", "24d", 0.2837, 0, 0.25], ["O", "48e", 0.0942, 0.1412, 0.6296]]}}, "values": {"volume_Å3_per_atom": 13.09, "density_g_per_cm3": 7.04, "formation_energy_eV_per_atom": -1.844, "band_gap_eV": 1.63, "least_direct_gap_eV": 1.63, "magnetic_order": "none"}, "measured": ["Measured at an unlisted temperature: a = 10.117 Å (Marezio, Acta Crystallographica, 1966; COD 2310009). The relaxed volume is 1.1% larger. In the measured cell, the relaxed fractional coordinates put every atom within 0.04 Å of its measured place."], "notes_on_the_results": {"notes": ["Relaxed In₂O₃: space group Ia-3, 40 atoms in the primitive cell, 13.09 Å³ per atom, 7.04 g/cm³", "Neighbours: In1 has 6 O at 2.18 Å [InO₆ octahedron, angles 81 to 99°]. In2 has 6 O (2 at 2.13, 2 at 2.20 and 2 at 2.23 Å). O has 4 In at 2.13 to 2.23 Å. The shortest In–In distance is 3.36 Å.", "Formation energy: −1.844 eV per atom, from fcc In (space group Fm-3m) and O₂ molecules.", "Magnetism: no moments survive from a start with parallel spins.", "Band gap (r²SCAN): 1.63 eV, direct, at Γ."]}, "run_times": {"this_calculation": ["The learned potential PET-MAD, first guess at the structure, which DFT may not use (40 atoms): 16 s on 4 vCPUs (Intel Xeon).", "ABINIT, r²SCAN single point, 2 runs (40 atoms): 7.8 min (4×4×4 k-mesh) and 11 min (3×3×3 k-mesh, spin-polarised, light settings) on 16 vCPUs (Intel Xeon).", "The learned potential PET-OMat, finite-difference Hessian to precondition DFT's relaxation (40 atoms): 17 s on 4 vCPUs (Intel Xeon).", "ABINIT, r²SCAN relaxation (40 atoms, 3×3×3 k-mesh, 2 steps): 7.7 min on 16 vCPUs (Intel Xeon).", "ABINIT, r²SCAN single point with band energies (40 atoms, 3×3×3 k-mesh, bands at 27 k-points): 10 min on 16 vCPUs (Intel Xeon).", "Together these used 9.8 vCPU-hours."]}}